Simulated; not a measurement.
{"formula": "Rb2LiBiCl6", "space_group": "Fm-3m", "property": "orbital make-up of the electronic states", "method": {"name": "r²SCAN+rVV10, with Löwdin's projections of the states", "program": "our DFT code", "known_error": "In our tests on 61 crystals, our DFT code and VASP agreed within 0.05 eV on a centre and 1 point on a share nine times in ten, but another choice of orbitals often changes a share by 10 to 60% of itself, and typically moves a centre by 0.1 eV, or by 0.3 for an early metal's d and 0.7 for a metal's p."}, "notes": ["Our DFT code projects the states on free atoms' orbitals, made orthogonal by Löwdin's method, and our own script averages over energy, so counts and shares are approximate.", "A shell's centre is the mean energy of the middle 80% of its filled states, over all its element's atoms, and its marks are the means around their 10% and 90% points. Its count includes its share of the bonds, so a formally empty shell has one too.", "Energies are from the valence-band top, and states are counted down to −17 eV. A shell may have gaps between its marks, so its centre is a mean and needn't be a level. Weight in a distant band can pull a mark far out, and the centre too.", "The shares of the highest filled and the lowest empty state are means over any states that are degenerate with them. Those within 0.3 eV can differ, since a flatter band nearby can outweigh that state.", "The rest of the states lies in shells that aren't named, such as most elements' outer s, or in no orbital, as between the atoms. Most metals' empty p shells aren't projected on, so their neighbours' counts and shares take in part of that weight.", "These states are calculated without spin–orbit coupling, which would split Bi 6p and Rb 4p.", "The remaining notes are on the crystal's structure and ground state.", "Without spin–orbit coupling, the gap in r²SCAN+rVV10 of a compound of Pb, Bi or Po can be far wider than the real one, as it is in PbTe and Bi₂Te₃.", "With spin–orbit coupling a gap in r²SCAN+rVV10 is usually too narrow, so it needn't be nearer the real one than the gap without."], "structure": {"cell": {"a": 10.384}, "sites": [["Rb", "8c", 0.25, 0.25, 0.25], ["Li", "4a", 0, 0, 0], ["Bi", "4b", 0.5, 0.5, 0.5], ["Cl", "24e", 0.2418, 0, 0]], "relaxed_in": "r²SCAN+rVV10", "starting_structure": "a calculated one from the Materials Project"}, "values": {"filled_shells": {"Rb 4p": {"electrons_per_atom": 6.0, "centre_eV": -9.3, "lower_mark_eV": -9.3, "upper_mark_eV": -9.3}, "Bi 6s": {"electrons_per_atom": 2.0, "centre_eV": -8.76, "lower_mark_eV": -13.4, "upper_mark_eV": -0.5}, "Bi 6p": {"electrons_per_atom": 1.8, "centre_eV": null, "lower_mark_eV": null, "upper_mark_eV": -2.9}, "Cl 3p": {"electrons_per_atom": 5.6, "centre_eV": -1.73, "lower_mark_eV": -3.4, "upper_mark_eV": -0.8}}, "shares_within_0.3_eV_of_the_valence_band_top_percent": {"Cl 3p": 82, "Bi 6s": 16, "the rest": 1}, "shares_within_0.3_eV_of_the_conduction_band_bottom_percent": {"Bi 6p": 63, "Cl 3p": 18, "the rest": 19}, "shares_of_the_highest_filled_state_percent": {"Cl 3p": 82, "Bi 6s": 17, "the rest": 1}, "shares_of_the_lowest_empty_state_percent": {"Bi 6p": 63, "Cl 3p": 14, "the rest": 23}}, "ground_state": {"method": "r²SCAN+rVV10", "program": "our DFT code", "energy_above_hull_meV_per_atom": 23, "magnetic_order": "none"}, "notes_on_the_results": {"notes": ["Part of Bi 6p lies far down, among the s bands, which pull its lower mark down to −14.1 eV, and can pull its centre too, which comes out at −5.10 eV, so neither is given as a value.", "The highest energy at which Rb 4p holds most of the states is −9.20 eV, and the next band begins 5.05 eV above that."]}, "run_times": {"this_property": ["Our DFT code, r²SCAN+rVV10 single point with density of states (10 atoms, 5×5×5 k-mesh, 10×10×10 k-mesh for the density of states): 8 s on 16 vCPUs (AMD EPYC)."]}}